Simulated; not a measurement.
{"formula": "LiH", "space_group": "Fm-3m", "property": "point defect", "of": {"defect": "interstitial Li"}, "method": {"name": "r²SCAN supercell at one k-point, searched from several starting structures in PBEsol, corrected for its size, and set against HSE06's band edges", "program": "VASP 6.6.1, with our DFT code for the band edges and the permittivity, and pydefect 0.10.1 for the correction"}, "notes": ["Charges from +1 to −1 were calculated, in a supercell of 96 atoms whose images lie 9.8 Å apart. There, at one mean-value k-point, away from Γ, VASP relaxed four defect structures with PBEsol, and then, with r²SCAN, the best at each charge that the defect held. A relaxation stops, often at its first step in the second functional, once it is predicted to gain under 4 meV more in the first or 8 meV in the second, and that gain is counted. One that runs out of steps may have up to 50 meV left. The size correction (after Kumagai and Oba) uses a static permittivity of 13.4.", "Aligned by the mean electrostatic potential, HSE06's valence-band top lies 0.40 eV below r²SCAN's, and its conduction-band bottom 0.07 eV below r²SCAN's, whose gap is 3.64 eV with the supercell's settings. Unless it is said below, a deep level stays put while those edges move, so its depth changes by that edge's shift.", "The remaining notes are on the crystal's structure and ground state.", "The gap in r²SCAN is typically 20 to 30% too narrow, by our tests."], "caution": "Some of these results are doubtful; see the notes after them.", "structure": {"cell": {"a": 4.005}, "sites": [["Li", "4a", 0, 0, 0], ["H", "4b", 0.5, 0.5, 0.5]], "relaxed_in": "r²SCAN", "starting_structure": "a measured one, of the deuterated compound, from the Crystallography Open Database"}, "values": {"host_band_gap_eV": 3.97, "stable_charges": [1, 0], "transition_levels": [{"charges": "+1/0", "above_valence_band_eV": 3.95, "below_conduction_band_eV": 0.02, "kind": "shallow donor"}], "formation_energy_with_fermi_level_at_valence_band_top_eV": {"+1": -1.17, "0": 2.78}, "formation_energy_with_fermi_level_in_mid_gap_eV": 0.82, "growth_for_these_energies": {"favours_the_defect": "most", "chemical_potentials_from_elements_at_0_K_eV": {"Li": 0.0}, "in_equilibrium_with": ["elemental Li"]}, "opposite_growth": {"chemical_potentials_from_elements_at_0_K_eV": {"Li": -0.23}, "in_equilibrium_with": ["H₂ gas at 1000 K and 1 bar"], "adds_to_formation_energy_eV": 0.23}}, "ground_state": {"method": "r²SCAN", "program": "our DFT code", "energy_above_hull_meV_per_atom": 0, "magnetic_order": "none"}, "notes_on_the_results": {"notes": ["The level (+1/0) is shallow: no deeper state of its electron was found by a search that began in PBEsol, and a hydrogen-like model with a calculated band mass of 0.32 free-electron masses binds it by roughly 0.024 eV.", "At a charge of +1, it has 4 H at 1.71 Å.", "H₂ is taken as no richer than at 1000 K and 1 bar, and all else is at 0 K. With the Fermi level less than 1.17 eV above the valence-band top its energy is below zero, so it would form until it had pushed the Fermi level back.", "Only the nearest neighbours are listed, so longer bonds may be left out. HSE06 often makes so wide a gap too narrow, by a few tenths of an eV or, in the widest, by over 2 eV, so levels may lie further from one edge or both than is given, and one just inside the true gap may be missed. The edges' error also passes into the formation energies of charged states, and of those with a shallow or localised carrier.", "The remaining notes are on the crystal's structure and ground state.", "Its volume ends 5% smaller than in the measured structure from which it began, which is beyond the usual error."], "on_the_method": {"known_error": "This sort of defect wasn't checked systematically, but donors' levels deeper than 0.1 eV were 0.4 eV from measured ones on average, and anion vacancies' 0.6 eV; formation energies were 0.5 eV off for Schottky and Frenkel pairs, nearly all in halides, and a like calculation of neutral oxygen vacancies was 0.8 eV off."}}, "run_times": {"this_property": ["Our DFT code, r²SCAN single point (2 atoms, 8×8×8 k-mesh): 3 s on 4 vCPUs (Intel Xeon).", "Our DFT code, HSE06 single point with band energies (2 atoms, 7×7×7 k-mesh, bands at 1 k-point): 3 s on 16 vCPUs (Intel Xeon).", "Our DFT code, r²SCAN single point with band energies (2 atoms, 10×10×10 k-mesh, bands at 4 k-points): 3 s on 4 vCPUs (Intel Xeon).", "Our DFT code, r²SCAN DFPT Γ-point phonons, permittivity and Born charges with their ground state (2 atoms, 8×8×8 k-mesh, 12×12×12 k-mesh for the density and further k-points of its own for the field's response): 8 s on 4 vCPUs (Intel Xeon).", "pydefect, finite-size charge corrections, 4 runs: 2 to 3 s each on 4 vCPUs, summing to 9 s.", "Its runs, timed or not, include those on the perfect crystal, and any on an element, but not those behind its hull of competing phases."]}}